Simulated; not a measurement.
{"series": "On LaF₃(0001), one La atom takes one SCH₃ after another", "what_changes": "their number", "about": "These values are gathered from the members' own records, and the series may have further members that aren't given here. A pair of members is compared in the methods that have both. The methods disagree on it if two put it in opposite orders, each by more than any stated margin, and it's otherwise too close to tell if one is within that margin. Signs are counted likewise. A percentage is null where the mean size is within the margin. Agreement between methods doesn't show that they're right.", "quantities": [{"quantity": "the energy to take up the last ligand from its acid, in eV", "methods_and_checks": ["A model of a step in thermal atomic layer etching. Materials and reagents are varied systematically, so this pair needn't be a known or workable etch. Each value is the energy of its equation's right side less the left, so a large positive one is a very unfavourable step. What isn't in square brackets is a gas. Each gas is the one written molecule, though some would condense or form dimers, as those of Al and Ga do strongly. Plane-wave PAW DFT, with no zero-point terms. Learned potentials proposed the structures, r²SCAN+rVV10 converged them, and any other method is a single point on those. RPBE has no dispersion term, so can put a state that dispersion binds, as it does a large adsorbed molecule, far too high. This sort missed our check against the temperatures at which chlorosilanes and TiCl₄ begin to etch fluoride powders, which tests only an order. Over 17 cases, the energy of an atom's whole removal from one flat face in r²SCAN+rVV10 put 28 of 38 like pairs (74%) in the measured order, where the mark was 75% and chance gives 50%. Those cases rest on seven slabs, and no other ligand or sort of surface was tested. With two or more ligands on the atom, one search alone can miss a far lower form. "], "members": [{"member": "1", "note": "[surface] + CH₃SH → [La with 1 SCH₃] + HF.", "r²SCAN+rVV10": 0.67, "HSE06-D3(BJ)": 0.42, "rev-vdW-DF2": 0.68, "RPBE": 0.99, "ωB97M-V": 0.64}, {"member": "2", "note": "[La with 1 SCH₃] + CH₃SH → [La with 2 SCH₃] + HF.", "r²SCAN+rVV10": 0.67, "HSE06-D3(BJ)": 0.41, "rev-vdW-DF2": 0.69, "RPBE": 1.06, "ωB97M-V": 0.66}, {"member": "3", "note": "[La with 2 SCH₃] + CH₃SH → [La with 3 SCH₃] + HF.", "r²SCAN+rVV10": 0.78, "HSE06-D3(BJ)": 0.54, "rev-vdW-DF2": 0.79, "RPBE": 1.25, "ωB97M-V": 0.73}], "agreement": {"margin": 0.03, "all methods but RPBE": {"on_each_member's_sign": {"agree": 3, "disagree": 0}, "on_each_pair's_order": {"agree": 2, "disagree": 0, "too_close_to_tell": 1}}, "all methods": {"on_each_member's_sign": {"agree": 3, "disagree": 0}, "on_each_pair's_order": {"agree": 2, "disagree": 0, "too_close_to_tell": 1}}, "HSE06-D3(BJ) against r²SCAN+rVV10": {"on_each_member's_sign": {"agree": 3, "disagree": 0}, "on_each_pair's_order": {"agree": 2, "disagree": 0, "too_close_to_tell": 1}, "mean_difference": -0.25, "mean_absolute_difference_as_percent_of_the_mean_size": 35.4, "mean_absolute_difference_in_changes_between_members_as_percent_of_their_mean_size": 18.2}, "rev-vdW-DF2 against r²SCAN+rVV10": {"on_each_member's_sign": {"agree": 3, "disagree": 0}, "on_each_pair's_order": {"agree": 2, "disagree": 0, "too_close_to_tell": 1}, "mean_difference": 0.0133, "mean_absolute_difference_as_percent_of_the_mean_size": 1.9, "mean_absolute_difference_in_changes_between_members_as_percent_of_their_mean_size": 9.1}, "ωB97M-V against r²SCAN+rVV10": {"on_each_member's_sign": {"agree": 3, "disagree": 0}, "on_each_pair's_order": {"agree": 2, "disagree": 0, "too_close_to_tell": 1}, "mean_difference": -0.03, "mean_absolute_difference_as_percent_of_the_mean_size": 4.2, "mean_absolute_difference_in_changes_between_members_as_percent_of_their_mean_size": 36.4}, "RPBE against r²SCAN+rVV10": {"on_each_member's_sign": {"agree": 3, "disagree": 0}, "on_each_pair's_order": {"agree": 2, "disagree": 0, "too_close_to_tell": 1}, "mean_difference": 0.393, "mean_absolute_difference_as_percent_of_the_mean_size": 55.7, "mean_absolute_difference_in_changes_between_members_as_percent_of_their_mean_size": 136.4}}}, {"quantity": "the energy for the atom to leave with its ligands, in eV", "methods_and_checks": ["A model of a step in thermal atomic layer etching. Materials and reagents are varied systematically, so this pair needn't be a known or workable etch. Each value is the energy of its equation's right side less the left, so a large positive one is a very unfavourable step. What isn't in square brackets is a gas. Each gas is the one written molecule, though some would condense or form dimers, as those of Al and Ga do strongly. Plane-wave PAW DFT, with no zero-point terms. Learned potentials proposed the structures, r²SCAN+rVV10 converged them, and any other method is a single point on those. RPBE has no dispersion term, so can put a state that dispersion binds, as it does a large adsorbed molecule, far too high. This sort missed our check against the temperatures at which chlorosilanes and TiCl₄ begin to etch fluoride powders, which tests only an order. Over 17 cases, the energy of an atom's whole removal from one flat face in r²SCAN+rVV10 put 28 of 38 like pairs (74%) in the measured order, where the mark was 75% and chance gives 50%. Those cases rest on seven slabs, and no other ligand or sort of surface was tested. With two or more ligands on the atom, one search alone can miss a far lower form. "], "members": [{"member": "1", "note": "[La with 1 SCH₃] → [vacancy] + LaF₂(SCH₃).", "r²SCAN+rVV10": 6.58, "HSE06-D3(BJ)": 6.32, "rev-vdW-DF2": 5.62, "RPBE": 3.07, "ωB97M-V": 6.84}, {"member": "2", "note": "[La with 2 SCH₃] → [vacancy] + LaF(SCH₃)₂.", "r²SCAN+rVV10": 6.8, "HSE06-D3(BJ)": 6.72, "rev-vdW-DF2": 5.87, "RPBE": 3.01, "ωB97M-V": 7.11}, {"member": "3", "note": "[La with 3 SCH₃] → [vacancy] + La(SCH₃)₃.", "r²SCAN+rVV10": 6.86, "HSE06-D3(BJ)": 6.93, "rev-vdW-DF2": 5.98, "RPBE": 2.75, "ωB97M-V": 7.27}], "agreement": {"margin": 0.03, "all methods but RPBE": {"on_each_member's_sign": {"agree": 3, "disagree": 0}, "on_each_pair's_order": {"agree": 3, "disagree": 0}}, "all methods": {"on_each_member's_sign": {"agree": 3, "disagree": 0}, "on_each_pair's_order": {"agree": 0, "disagree": 3}}, "HSE06-D3(BJ) against r²SCAN+rVV10": {"on_each_member's_sign": {"agree": 3, "disagree": 0}, "on_each_pair's_order": {"agree": 3, "disagree": 0}, "mean_difference": -0.09, "mean_absolute_difference_as_percent_of_the_mean_size": 2.0, "mean_absolute_difference_in_changes_between_members_as_percent_of_their_mean_size": 117.9}, "rev-vdW-DF2 against r²SCAN+rVV10": {"on_each_member's_sign": {"agree": 3, "disagree": 0}, "on_each_pair's_order": {"agree": 3, "disagree": 0}, "mean_difference": -0.923, "mean_absolute_difference_as_percent_of_the_mean_size": 13.7, "mean_absolute_difference_in_changes_between_members_as_percent_of_their_mean_size": 28.6}, "ωB97M-V against r²SCAN+rVV10": {"on_each_member's_sign": {"agree": 3, "disagree": 0}, "on_each_pair's_order": {"agree": 3, "disagree": 0}, "mean_difference": 0.327, "mean_absolute_difference_as_percent_of_the_mean_size": 4.8, "mean_absolute_difference_in_changes_between_members_as_percent_of_their_mean_size": 53.6}, "RPBE against r²SCAN+rVV10": {"on_each_member's_sign": {"agree": 3, "disagree": 0}, "on_each_pair's_order": {"agree": 0, "disagree": 3}, "mean_difference": -3.8, "mean_absolute_difference_as_percent_of_the_mean_size": 56.4, "mean_absolute_difference_in_changes_between_members_as_percent_of_their_mean_size": 214.3}}}, {"quantity": "the energy of the whole removal from this site, in eV", "methods_and_checks": ["A model of a step in thermal atomic layer etching. Materials and reagents are varied systematically, so this pair needn't be a known or workable etch. Each value is the energy of its equation's right side less the left, so a large positive one is a very unfavourable step. What isn't in square brackets is a gas. Each gas is the one written molecule, though some would condense or form dimers, as those of Al and Ga do strongly. Plane-wave PAW DFT, with no zero-point terms. Learned potentials proposed the structures, r²SCAN+rVV10 converged them, and any other method is a single point on those. RPBE has no dispersion term, so can put a state that dispersion binds, as it does a large adsorbed molecule, far too high. This sort missed our check against the temperatures at which chlorosilanes and TiCl₄ begin to etch fluoride powders, which tests only an order. Over 17 cases, the energy of an atom's whole removal from one flat face in r²SCAN+rVV10 put 28 of 38 like pairs (74%) in the measured order, where the mark was 75% and chance gives 50%. Those cases rest on seven slabs, and no other ligand or sort of surface was tested. With two or more ligands on the atom, one search alone can miss a far lower form. "], "members": [{"member": "1", "note": "[surface] + CH₃SH → [vacancy] + LaF₂(SCH₃) + HF.", "r²SCAN+rVV10": 7.25, "HSE06-D3(BJ)": 6.74, "rev-vdW-DF2": 6.31, "RPBE": 4.06, "ωB97M-V": 7.48}, {"member": "2", "note": "[surface] + 2 CH₃SH → [vacancy] + LaF(SCH₃)₂ + 2 HF.", "r²SCAN+rVV10": 8.14, "HSE06-D3(BJ)": 7.54, "rev-vdW-DF2": 7.25, "RPBE": 5.06, "ωB97M-V": 8.41}, {"member": "3", "note": "[surface] + 3 CH₃SH → [vacancy] + La(SCH₃)₃ + 3 HF.", "r²SCAN+rVV10": 8.99, "HSE06-D3(BJ)": 8.3, "rev-vdW-DF2": 8.14, "RPBE": 6.05, "ωB97M-V": 9.3}], "agreement": {"margin": 0.03, "all methods but RPBE": {"on_each_member's_sign": {"agree": 3, "disagree": 0}, "on_each_pair's_order": {"agree": 3, "disagree": 0}}, "all methods": {"on_each_member's_sign": {"agree": 3, "disagree": 0}, "on_each_pair's_order": {"agree": 3, "disagree": 0}}, "HSE06-D3(BJ) against r²SCAN+rVV10": {"on_each_member's_sign": {"agree": 3, "disagree": 0}, "on_each_pair's_order": {"agree": 3, "disagree": 0}, "mean_difference": -0.6, "mean_absolute_difference_as_percent_of_the_mean_size": 7.4, "mean_absolute_difference_in_changes_between_members_as_percent_of_their_mean_size": 10.3}, "rev-vdW-DF2 against r²SCAN+rVV10": {"on_each_member's_sign": {"agree": 3, "disagree": 0}, "on_each_pair's_order": {"agree": 3, "disagree": 0}, "mean_difference": -0.893, "mean_absolute_difference_as_percent_of_the_mean_size": 11.0, "mean_absolute_difference_in_changes_between_members_as_percent_of_their_mean_size": 5.2}, "ωB97M-V against r²SCAN+rVV10": {"on_each_member's_sign": {"agree": 3, "disagree": 0}, "on_each_pair's_order": {"agree": 3, "disagree": 0}, "mean_difference": 0.27, "mean_absolute_difference_as_percent_of_the_mean_size": 3.3, "mean_absolute_difference_in_changes_between_members_as_percent_of_their_mean_size": 4.6}, "RPBE against r²SCAN+rVV10": {"on_each_member's_sign": {"agree": 3, "disagree": 0}, "on_each_pair's_order": {"agree": 3, "disagree": 0}, "mean_difference": -3.07, "mean_absolute_difference_as_percent_of_the_mean_size": 37.8, "mean_absolute_difference_in_changes_between_members_as_percent_of_their_mean_size": 14.4}}}, {"quantity": "the energy of the whole removal from the bulk crystal, in eV", "methods_and_checks": ["A model of a step in thermal atomic layer etching. Materials and reagents are varied systematically, so this pair needn't be a known or workable etch. Each value is the energy of its equation's right side less the left, so a large positive one is a very unfavourable step. What isn't in square brackets is a gas. Each gas is the one written molecule, though some would condense or form dimers, as those of Al and Ga do strongly. Plane-wave PAW DFT, with no zero-point terms. Learned potentials proposed the structures, r²SCAN+rVV10 converged them, and any other method is a single point on those. RPBE has no dispersion term, so can put a state that dispersion binds, as it does a large adsorbed molecule, far too high. This sort missed our check against the temperatures at which chlorosilanes and TiCl₄ begin to etch fluoride powders, which tests only an order. Over 17 cases, the energy of an atom's whole removal from one flat face in r²SCAN+rVV10 put 28 of 38 like pairs (74%) in the measured order, where the mark was 75% and chance gives 50%. Those cases rest on seven slabs, and no other ligand or sort of surface was tested. With two or more ligands on the atom, one search alone can miss a far lower form. "], "members": [{"member": "1", "note": "[La's share of the crystal] + CH₃SH → LaF₂(SCH₃) + HF.", "r²SCAN+rVV10": 5.52, "HSE06-D3(BJ)": 5.28, "rev-vdW-DF2": 4.92, "RPBE": 3.4, "ωB97M-V": 5.71}, {"member": "2", "note": "[La's share of the crystal] + 2 CH₃SH → LaF(SCH₃)₂ + 2 HF.", "r²SCAN+rVV10": 6.41, "HSE06-D3(BJ)": 6.08, "rev-vdW-DF2": 5.85, "RPBE": 4.4, "ωB97M-V": 6.64}, {"member": "3", "note": "[La's share of the crystal] + 3 CH₃SH → La(SCH₃)₃ + 3 HF.", "r²SCAN+rVV10": 7.25, "HSE06-D3(BJ)": 6.83, "rev-vdW-DF2": 6.74, "RPBE": 5.38, "ωB97M-V": 7.53}], "agreement": {"margin": 0.03, "all methods but RPBE": {"on_each_member's_sign": {"agree": 3, "disagree": 0}, "on_each_pair's_order": {"agree": 3, "disagree": 0}}, "all methods": {"on_each_member's_sign": {"agree": 3, "disagree": 0}, "on_each_pair's_order": {"agree": 3, "disagree": 0}}, "HSE06-D3(BJ) against r²SCAN+rVV10": {"on_each_member's_sign": {"agree": 3, "disagree": 0}, "on_each_pair's_order": {"agree": 3, "disagree": 0}, "mean_difference": -0.33, "mean_absolute_difference_as_percent_of_the_mean_size": 5.2, "mean_absolute_difference_in_changes_between_members_as_percent_of_their_mean_size": 10.4}, "rev-vdW-DF2 against r²SCAN+rVV10": {"on_each_member's_sign": {"agree": 3, "disagree": 0}, "on_each_pair's_order": {"agree": 3, "disagree": 0}, "mean_difference": -0.557, "mean_absolute_difference_as_percent_of_the_mean_size": 8.7, "mean_absolute_difference_in_changes_between_members_as_percent_of_their_mean_size": 5.2}, "ωB97M-V against r²SCAN+rVV10": {"on_each_member's_sign": {"agree": 3, "disagree": 0}, "on_each_pair's_order": {"agree": 3, "disagree": 0}, "mean_difference": 0.233, "mean_absolute_difference_as_percent_of_the_mean_size": 3.6, "mean_absolute_difference_in_changes_between_members_as_percent_of_their_mean_size": 5.2}, "RPBE against r²SCAN+rVV10": {"on_each_member's_sign": {"agree": 3, "disagree": 0}, "on_each_pair's_order": {"agree": 3, "disagree": 0}, "mean_difference": -2.0, "mean_absolute_difference_as_percent_of_the_mean_size": 31.3, "mean_absolute_difference_in_changes_between_members_as_percent_of_their_mean_size": 14.5}}}]}